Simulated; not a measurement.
{"formula": "Pd5AuGa6", "space_group": "Cmmm", "property": "orbital make-up of the electronic states", "method": {"name": "r²SCAN, with Löwdin's projections of the states", "program": "our DFT code", "known_error": "In our tests on 61 crystals, our DFT code and VASP agreed within 0.05 eV on a centre and 1 point on a share nine times in ten, but another choice of orbitals often changes a share by 10 to 60% of itself, and typically moves a centre by 0.1 eV, or by 0.3 for an early metal's d and 0.7 for a metal's p."}, "notes": ["Our DFT code projects the states on free atoms' orbitals, made orthogonal by Löwdin's method, and our own script averages over energy, so counts and shares are approximate.", "A shell's centre is the mean energy of the middle 80% of its filled states, over all its element's atoms, and its marks are the means around their 10% and 90% points. Its count includes its share of the bonds, so a formally empty shell has one too.", "Energies are from the Fermi level, and states are counted down to −12 eV, or −17 for Ga 4s and Ga 4p. A shell may have gaps between its marks, so its centre is a mean and needn't be a level. Weight in a distant band can pull a mark far out, and the centre too.", "Densities of states are of both spins, and are converged to about 5%, except beside narrow peaks and in dips. Those at the Fermi level are averaged over about 0.1 eV, so beside a steep edge they take in its tail.", "The rest of the states lies in shells that aren't named, such as most elements' outer s, or in no orbital, as between the atoms. Most metals' empty p shells aren't projected on, so their neighbours' counts and shares take in part of that weight.", "These states are calculated without spin–orbit coupling, which would split Au 5d."], "structure": {"cell": {"a": 4.376, "b": 13.254, "c": 6.177}, "sites": [["Pd", "2a", 0, 0, 0], ["Pd", "4i", 0, 0.3388, 0], ["Pd", "4j", 0, 0.3304, 0.5], ["Au", "2d", 0, 0, 0.5], ["Ga", "4l", 0, 0.5, 0.2461], ["Ga", "8n", 0, 0.1708, 0.2442]], "relaxed_in": "r²SCAN", "starting_structure": "a calculated one from the Alexandria database"}, "values": {"filled_shells": {"Pd 4d": {"electrons_per_atom": 9.3, "centre_eV": -3.64, "lower_mark_eV": -5.7, "upper_mark_eV": -1.9}, "Au 5d": {"electrons_per_atom": 9.5, "centre_eV": -5.57, "lower_mark_eV": -7.2, "upper_mark_eV": -3.5}, "Ga 4s": {"electrons_per_atom": 1.1, "centre_eV": -7.27, "lower_mark_eV": -10.0, "upper_mark_eV": -1.2}, "Ga 4p": {"electrons_per_atom": 2.1, "centre_eV": -4.4, "lower_mark_eV": -8.6, "upper_mark_eV": -0.7}}, "states_at_the_fermi_level_per_eV_per_atom": 0.29, "mean_states_per_eV_per_atom_in_ranges_from_the_fermi_level": {"−1.5 to 0 eV": 0.45, "−0.3 to 0 eV": 0.31, "0 to 0.3 eV": 0.26, "0 to 1.5 eV": 0.26}, "shares_at_the_fermi_level_percent": {"Ga 4p": 45, "Pd 4d": 30, "Ga 4s": 14, "Au 5d": 3, "the rest": 8}, "states_at_the_fermi_level_per_eV_per_atom_of_its_element": {"Pd 4d": 0.21, "Au 5d": 0.097, "Ga 4s": 0.083, "Ga 4p": 0.26}}, "ground_state": {"method": "r²SCAN", "program": "our DFT code", "energy_above_hull_meV_per_atom": 115, "magnetic_order": "none"}, "notes_on_the_results": {"notes": ["Within 1.5 eV of the Fermi level the density of states, per eV and atom and averaged over about 0.1 eV, is highest (0.63) at −1.20 eV. It stays above half of that from −1.48 to −0.18 eV. Within 1.5 eV of the Fermi level it is lowest (0.24) at +0.40 eV.", "The remaining notes are on the crystal's structure and ground state.", "The crystal's relaxation began in space group C2/m with 12 atoms in the primitive cell, and ended within 0.03 Å of the higher symmetry of space group Cmmm."]}, "run_times": {"this_property": ["Our DFT code, r²SCAN single point with density of states (12 atoms, 486 k-points, 2,816-point k-mesh for the density of states): 48 s on 16 vCPUs (Intel Xeon)."]}}